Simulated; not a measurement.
{"formula": "RhSF", "space_group": "P3m1", "property": "point defect", "of": {"defect": "F on S's site"}, "method": {"name": "DD-RSH-CAM supercell at one k-point, with the atoms held where r²SCAN+rVV10 left them after a search in PBEsol, and corrected for its size", "program": "VASP 6.6.1, with our DFT code for the band gap and the permittivities, and pydefect 0.10.1 for the correction"}, "notes": ["Charges from +1 to −1 were calculated, in a supercell of 54 atoms whose images lie 9.8 Å apart. There, at one mean-value k-point, away from Γ, VASP relaxed twelve defect structures with PBEsol, and then, with r²SCAN+rVV10, the best at each charge that the defect held. A relaxation stops, often at its first step in the second functional, once it is predicted to gain under 4 meV more in the first or 8 meV in the second, and that gain is counted. One that runs out of steps may have up to 50 meV left. The size correction (after Kumagai and Oba) uses a static permittivity of 5.0 to 17.5 by axis.", "VASP then ran DD-RSH-CAM on three of the defect's structures and on the perfect cell, with the atoms held. Those are the states that were stable in r²SCAN or might become so, and the hybrid hasn't tested any other charge. The valence-band top is the perfect cell's highest level, moved by r²SCAN's step from its k-point to the true top, and the gap of 2.4 eV is DD-RSH-CAM's by our DFT code. DD-RSH-CAM's share of exact exchange falls from 100% at short range to 11% at long range, which is the inverse of the crystal's electronic permittivity, and is half way between at 0.4 Å. Where a band edge is made of d levels whose shell isn't full, DD-RSH-CAM's gap can be far too wide: by 1 to 3 eV in the monoxides from MnO to NiO (Liu et al., 2020, J. Phys.: Condens. Matter 32, 015502). In our tests it is 0.7 eV too wide in TiO₂, whose shell is empty, and in LiCoO₂, whose cobalt has no moment, it is 6.5 eV where HSE06 gives 4.2.", "Each charge's spin was chosen at a k-point that splits degenerate levels, and in PBEsol unless another came close there, so a higher one may be the true one. Only the nearest neighbours are listed, so longer bonds may be left out.", "The remaining notes are on the crystal's structure and ground state.", "In our tests on compounds of Rh, Ir, Pd, Pt or Au with oxygen or a halogen, the gap in r²SCAN+rVV10 was typically 30 to 50% narrower than HSE06's, which may itself be too wide."], "caution": "Some of these results are doubtful; see the notes after them.", "structure": {"cell": {"a": 3.276, "c": 4.817}, "sites": [["Rh", "1a", 0, 0, 0], ["S", "1b", "1/3", "2/3", 0.2467], ["F", "1c", "2/3", "1/3", 0.7524]], "relaxed_in": "r²SCAN+rVV10", "starting_structure": "a guess, made by putting other elements into another crystal's structure, and relaxing or resizing it with learned potentials"}, "values": {"host_band_gap_eV": 2.38, "stable_charges": [1, -1], "further_charges_may_be_stable": true, "transition_levels": [{"charges": "+1/-1", "above_valence_band_eV": 1.28, "below_conduction_band_eV": 1.1}]}, "ground_state": {"method": "r²SCAN+rVV10", "program": "our DFT code", "energy_above_hull_meV_per_atom": 0, "magnetic_order": "none"}, "notes_on_the_results": {"notes": ["As the Fermi level rises through the gap, the defect's charge goes from +1 to −1. (+1/−1) lies 1.28 eV above the valence-band top and 1.10 eV below the conduction-band bottom. It takes more than one electron at once, but there the charge 0 lies 0.09 eV higher, so near that a negative U isn't shown.", "Counting from the valence-band top, the study from r²SCAN+rVV10's energies, in HSE06's gap of 2.0 eV, has (+1/0) at 0.99 eV; (0/−1) at 1.41 eV. That puts (+1/0) 1.06 eV and (0/−1) 0.64 eV below HSE06's conduction-band bottom.", "At a charge of +1, it has 3 Rh at 2.11 Å, where S had 3 Rh at 2.23 Å, and lies 0.3 Å off the site. At a charge of −1, with two unpaired electrons and 85% of the atoms' spin on two Rh, it has 3 Rh at 1.97 to 2.35 Å, where S had 3 Rh at 2.23 Å, and lies 0.4 Å off the site.", "At a charge of 0, DD-RSH-CAM leaves a force of 1.9 eV/Å, net of any in the perfect cell, on an atom of a localised state that misses being stable by 0.09 eV, so that state might gain up to some tenths of an eV by relaxing."], "on_the_method": {"known_error": "This sort of defect wasn't checked systematically, but donors' levels deeper than 0.1 eV were 0.4 eV from measured ones on average, and anion vacancies' 0.2 eV."}}, "run_times": {"this_property": ["Our DFT code, r²SCAN DFPT permittivity and Born charges with their ground state (3 atoms, 384 k-points, further k-points of its own for the field's response): 7 s on 4 vCPUs (AMD EPYC).", "Our DFT code, RPA@r²SCAN dielectric matrix at one q-point with its ground state (3 atoms, 18 k-points, 402 empty bands, 150 eV screening cutoff): 9 s on 4 vCPUs (Intel Xeon).", "Our DFT code, DD-RSH-CAM single point (3 atoms, 384 k-points): 12 s on 16 vCPUs (Intel Xeon).", "Our DFT code, DD-RSH-CAM's screened stand-in single point with band energies (3 atoms, 384 k-points, bands at 3 k-points): 46 s on 16 vCPUs (Intel Xeon).", "Our DFT code, r²SCAN single point, 2 runs (3 atoms): 3 s (972 k-points) and 4 s (240 k-points) on 4 vCPUs.", "Our DFT code, r²SCAN single point with band energies, 3 runs (3 atoms, 240 k-points): from 3 s (bands at 17 k-points) to 6 s (bands at 193 k-points) on 4 vCPUs (AMD EPYC), summing to 13 s.", "Our DFT code, HSE06 single point with band energies (3 atoms, 384 k-points, bands at 3 k-points): 14 s on 16 vCPUs (Intel Xeon).", "Our DFT code, r²SCAN single point with band energies (3 atoms, 450 k-points, bands at 4 k-points): 7 s on 4 vCPUs (Intel Xeon).", "Our DFT code, r²SCAN DFPT Γ-point phonons, permittivity and Born charges with their ground state (3 atoms, 384 k-points, further k-points of its own for the field's response): 19 s on 4 vCPUs (Intel Xeon).", "pydefect, finite-size charge corrections, 14 runs: 2 to 4 s each on 4 vCPUs, summing to 30 s.", "Its runs, timed or not, include those on the perfect crystal, and the semilocal search for the defect's structures."]}}